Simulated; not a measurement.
{"formula": "TiCl2", "space_group": "P-3m1", "property": "magnetic order and moments", "units": {"net spin moment": "μB per formula unit", "spin moment of Ti": "μB"}, "notes": ["An atom's calculated moment is the spin within a sphere whose radius is about 0.4 of its shortest bond. That isn't what is measured: in an ionic crystal it leaves out part of the ion's spin, a tenth in one test. So no difference from a measured moment is worked out.", "The measured volume is a single paper's, mostly at room temperature, and other papers' can differ from it by 1 or 2%.", "A ground state's magnetic order is among collinear orders.", "A ground state's net spin moment is of the spins alone.", "A ground state's spin moment of Ti is of the spin within an atomic sphere.", "A hybrid's magnetic order is among a few collinear orders from r²SCAN's search.", "The starting structure is a calculated one from the Materials Project, with 3 atoms in the primitive cell.", "The ground states with a U are in r²SCAN+U+rVV10 (U = 1.4 eV on Ti).", "Each ground state has the lowest of a few collinear magnetic orders, which needn't be the real crystal's.", "A method without structure_from relaxed the crystal itself. Its time sums all of its runs on this crystal, with any search of magnetic orders. A method with structure_from starts from that ground state, whose runs its time leaves out, and so does one with relaxed_again_from, which then relaxes the crystal by its own method. Runs on elements and free atoms, which many crystals share, are mostly left out too. Machines differ, so like runs' times can differ severalfold. K-points are counted before symmetry."], "notes_on_several_methods": [{"methods": ["PBE", "optB86b-vdW", "optB88-vdW", "PBE+D3", "revPBE+D3", "rVV10"], "note": "The ground state's runs didn't search the filling of the open d or f shell, so a state of lower energy, perhaps with a gap, may have been missed."}], "caution": "Some of these results are doubtful; see the notes after them.", "calculated": {"the local density approximation": [{"method": "LDA", "program": "our DFT code", "values": {"magnetic order": "none", "net spin moment": 0.0, "spin moment of Ti": 0.0}, "volume_above_measured_percent": -16.0, "vCPU_hours": 0.12, "longest_run": "Our DFT code, LDA relaxation (3 atoms, 4,356 k-points, 5 steps): 17 s on 4 vCPUs (AMD EPYC)"}], "GGAs": [{"method": "AM05", "program": "VASP 6.6.1", "caution": "Some of these results are doubtful; see the notes after them.", "values": {"magnetic order": "none", "net spin moment": 0.0, "spin moment of Ti": 0.0}, "volume_above_measured_percent": 33.2}, {"method": "BLYP", "program": "our DFT code", "qualified_as": {"net spin moment": "in its own antiferromagnetic order"}, "caution": "Some of these results are doubtful; see the notes after them.", "values": {"magnetic order": "antiferromagnetic", "net spin moment": 0.0, "spin moment of Ti": 1.36}, "volume_above_measured_percent": 105.4, "vCPU_hours": 1.7, "longest_run": "Our DFT code, BLYP relaxation (6 atoms, 150 k-points, spin-polarised, cell with vacuum, 10 steps): 65 s on 16 vCPUs (Intel Xeon)"}, {"method": "PBE", "program": "VASP 6.6.1", "qualified_as": {"net spin moment": "in its own antiferromagnetic order"}, "values": {"magnetic order": "antiferromagnetic", "net spin moment": 0.0, "spin moment of Ti": 1.2}, "volume_above_measured_percent": 12.9}, {"method": "PBE", "program": "our DFT code", "qualified_as": {"net spin moment": "in its own antiferromagnetic order"}, "caution": "Some of these results are doubtful; see the notes after them.", "values": {"magnetic order": "antiferromagnetic", "net spin moment": 0.0, "spin moment of Ti": 1.2}, "volume_above_measured_percent": 13.7, "vCPU_hours": 3.7, "longest_run": "Our DFT code, PBE relaxation (6 atoms, 252 k-points, spin-polarised, 20 steps): 3.0 min on 16 vCPUs (AMD EPYC)", "notes_on_the_results": {"notes": ["By our own fit to the orders' energies, the Ti–Ti pairs at 3.42 Å favour opposed spins, yet this order has 1/3 of them parallel. So a non-collinear order, which this search leaves out, may be lower on the undistorted crystal, although this order's distortion can make up for that."]}}, {"method": "PBEsol", "program": "our DFT code", "values": {"magnetic order": "none", "net spin moment": 0.0, "spin moment of Ti": 0.0}, "volume_above_measured_percent": -5.8, "vCPU_hours": 0.17, "longest_run": "Our DFT code, PBEsol relaxation (3 atoms, 864 k-points, 8 steps): 16 s on 4 vCPUs (Intel Xeon)"}, {"method": "PBEsol", "program": "VASP 6.6.1", "values": {"magnetic order": "none", "net spin moment": 0.0, "spin moment of Ti": 0.0}, "volume_above_measured_percent": -5.5}, {"method": "revPBE", "program": "our DFT code", "qualified_as": {"magnetic order": "undecided", "net spin moment": "in its own antiferromagnetic order"}, "caution": "Some of these results are doubtful; see the notes after them.", "values": {"magnetic order": "antiferromagnetic", "net spin moment": 0.0, "spin moment of Ti": 1.32}, "volume_above_measured_percent": 38.9, "vCPU_hours": 1.6, "longest_run": "Our DFT code, revPBE relaxation (12 atoms, 120 k-points, spin-polarised, 12 steps): 38 s on 16 vCPUs (Intel Xeon)", "notes_on_the_results": {"notes": ["Its relaxed structure has space group P2/c."]}}, {"method": "RPBE", "program": "our DFT code", "qualified_as": {"magnetic order": "undecided", "net spin moment": "in its own antiferromagnetic order"}, "caution": "Some of these results are doubtful; see the notes after them.", "values": {"magnetic order": "antiferromagnetic", "net spin moment": 0.0, "spin moment of Ti": 1.35}, "volume_above_measured_percent": 28.3, "vCPU_hours": 1.2, "longest_run": "Our DFT code, RPBE relaxation (12 atoms, 108 k-points, spin-polarised, 21 steps): 31 s on 16 vCPUs (AMD EPYC)", "notes_on_the_results": {"notes": ["Its relaxed structure has space group P2/c."]}}], "GGAs with dispersion forces": [{"method": "BEEF-vdW", "program": "VASP 6.6.1", "qualified_as": {"magnetic order": "undecided", "net spin moment": "in its own antiferromagnetic order"}, "values": {"magnetic order": "antiferromagnetic", "net spin moment": 0.0, "spin moment of Ti": 1.42}, "volume_above_measured_percent": 10.1}, {"method": "optB86b-vdW", "program": "VASP 6.6.1", "qualified_as": {"net spin moment": "in its own antiferromagnetic order"}, "values": {"magnetic order": "antiferromagnetic", "net spin moment": 0.0, "spin moment of Ti": 0.77}, "volume_above_measured_percent": -8.8}, {"method": "optB88-vdW", "program": "VASP 6.6.1", "qualified_as": {"net spin moment": "in its own antiferromagnetic order"}, "caution": "Some of these results are doubtful; see the notes after them.", "values": {"magnetic order": "antiferromagnetic", "net spin moment": 0.0, "spin moment of Ti": 1.09}, "volume_above_measured_percent": -4.6, "notes_on_the_results": {"notes": ["By our own fit to the orders' energies, the Ti–Ti pairs at 3.42 Å favour opposed spins, yet this order has 1/3 of them parallel. So a non-collinear order, which this search leaves out, may be lower."]}}, {"method": "PBE+D3", "program": "our DFT code", "qualified_as": {"magnetic order": "undecided", "net spin moment": "in its own antiferromagnetic order"}, "values": {"magnetic order": "antiferromagnetic", "net spin moment": 0.0, "spin moment of Ti": 0.52}, "volume_above_measured_percent": -10.9, "vCPU_hours": 2.6, "longest_run": "Our DFT code, PBE+D3 relaxation (6 atoms, 792 k-points, spin-polarised, 7 steps): 4.1 min on 16 vCPUs (AMD EPYC)"}, {"method": "rev-vdW-DF2", "program": "VASP 6.6.1", "values": {"magnetic order": "none", "net spin moment": 0.0, "spin moment of Ti": 0.0}, "volume_above_measured_percent": -10.6}, {"method": "revPBE+D3", "program": "our DFT code", "qualified_as": {"net spin moment": "in its own antiferromagnetic order"}, "values": {"magnetic order": "antiferromagnetic", "net spin moment": 0.0, "spin moment of Ti": 1.04}, "volume_above_measured_percent": -10.5, "vCPU_hours": 1.4, "longest_run": "Our DFT code, revPBE+D3 single point with band energies (12 atoms, 1,188 k-points, bands at 288 k-points, spin-polarised): 50 s on 16 vCPUs (Intel Xeon)"}, {"method": "rVV10", "program": "VASP 6.6.1", "qualified_as": {"net spin moment": "in its own antiferromagnetic order"}, "values": {"magnetic order": "antiferromagnetic", "net spin moment": 0.0, "spin moment of Ti": 1.21}, "volume_above_measured_percent": -2.6}, {"method": "vdW-DF-cx", "program": "VASP 6.6.1", "values": {"magnetic order": "none", "net spin moment": 0.0, "spin moment of Ti": 0.0}, "volume_above_measured_percent": -11.2}, {"method": "vdW-DF2", "program": "VASP 6.6.1", "qualified_as": {"magnetic order": "undecided", "net spin moment": "in its own antiferromagnetic order"}, "caution": "Some of these results are doubtful; see the notes after them.", "values": {"magnetic order": "antiferromagnetic", "net spin moment": 0.0, "spin moment of Ti": 1.42}, "volume_above_measured_percent": 10.2}, {"method": "vdW-DF3-opt2", "program": "VASP 6.6.1", "values": {"magnetic order": "none", "net spin moment": 0.0, "spin moment of Ti": 0.0}, "volume_above_measured_percent": -11.7}], "meta-GGAs": [{"method": "LAK", "program": "VASP 6.6.1", "qualified_as": {"magnetic order": "undecided", "net spin moment": "in its own antiferromagnetic order"}, "caution": "Some of these results are doubtful; see the notes after them.", "values": {"magnetic order": "antiferromagnetic", "net spin moment": 0.0, "spin moment of Ti": 1.51}, "volume_above_measured_percent": 8.2}, {"method": "MS2", "program": "VASP 6.6.1", "qualified_as": {"magnetic order": "undecided", "net spin moment": "in its own antiferromagnetic order"}, "caution": "Some of these results are doubtful; see the notes after them.", "values": {"magnetic order": "antiferromagnetic", "net spin moment": 0.0, "spin moment of Ti": 1.49}, "volume_above_measured_percent": 13.3}, {"method": "r²SCAN", "program": "our DFT code", "qualified_as": {"magnetic order": "undecided", "net spin moment": "in its own antiferromagnetic order"}, "values": {"magnetic order": "antiferromagnetic", "net spin moment": 0.0, "spin moment of Ti": 1.43}, "volume_above_measured_percent": 7.6, "vCPU_hours": 0.45, "longest_run": "Our DFT code, r²SCAN relaxation (3 atoms, 726 k-points, spin-polarised, 12 steps): 24 s on 4 vCPUs (AMD EPYC)"}, {"method": "r²SCAN", "program": "VASP 6.6.1", "qualified_as": {"magnetic order": "undecided", "net spin moment": "in its own antiferromagnetic order"}, "values": {"magnetic order": "antiferromagnetic", "net spin moment": 0.0, "spin moment of Ti": 1.44}, "volume_above_measured_percent": 7.5}, {"method": "r²SCAN+D3", "program": "our DFT code", "qualified_as": {"magnetic order": "undecided", "net spin moment": "in its own antiferromagnetic order"}, "caution": "Some of these results are doubtful; see the notes after them.", "values": {"magnetic order": "antiferromagnetic", "net spin moment": 0.0, "spin moment of Ti": 1.41}, "volume_above_measured_percent": 0.8, "vCPU_hours": 0.6, "longest_run": "Our DFT code, r²SCAN+D3 relaxation (3 atoms, 726 k-points, spin-polarised, 12 steps): 28 s on 4 vCPUs (Intel Xeon)"}, {"method": "r²SCAN+D4", "program": "our DFT code", "qualified_as": {"magnetic order": "undecided", "net spin moment": "in its own antiferromagnetic order"}, "caution": "Some of these results are doubtful; see the notes after them.", "values": {"magnetic order": "antiferromagnetic", "net spin moment": 0.0, "spin moment of Ti": 1.42}, "volume_above_measured_percent": 3.4, "vCPU_hours": 0.75, "longest_run": "Our DFT code, r²SCAN+D4 relaxation (12 atoms, 200 k-points, spin-polarised, 2 steps): 44 s on 16 vCPUs (Intel Xeon)"}, {"method": "r²SCAN+rVV10", "program": "our DFT code", "qualified_as": {"magnetic order": "undecided", "net spin moment": "in its own antiferromagnetic order"}, "caution": "Some of these results are doubtful; see the notes after them.", "values": {"magnetic order": "antiferromagnetic", "net spin moment": 0.0, "spin moment of Ti": 1.4}, "volume_above_measured_percent": 0.8, "vCPU_hours": 0.68, "longest_run": "Our DFT code, r²SCAN+rVV10 relaxation (3 atoms, 243 k-points, spin-polarised, 8 steps): 19 s on 4 vCPUs (AMD EPYC)"}, {"method": "SCAN", "program": "VASP 6.6.1", "qualified_as": {"magnetic order": "undecided", "net spin moment": "in its own antiferromagnetic order"}, "caution": "Some of these results are doubtful; see the notes after them.", "values": {"magnetic order": "antiferromagnetic", "net spin moment": 0.0, "spin moment of Ti": 1.45}, "volume_above_measured_percent": 6.7}], "functionals with a Hubbard U": [{"method": "r²SCAN+U+rVV10", "program": "our DFT code", "qualified_as": {"magnetic order": "undecided", "net spin moment": "in its own antiferromagnetic order"}, "caution": "Some of these results are doubtful; see the notes after them.", "values": {"magnetic order": "antiferromagnetic", "net spin moment": 0.0, "spin moment of Ti": 1.54}, "volume_above_measured_percent": 6.7, "vCPU_hours": 0.47, "longest_run": "Our DFT code, r²SCAN+U+rVV10 search for the lowest filling of the orbitals (3 atoms, 75 k-points, spin-polarised, light settings): 27 s on 4 vCPUs (AMD EPYC)"}], "hybrid functionals": [{"method": "B3LYP", "program": "our DFT code", "qualified_as": {"magnetic order": "undecided", "net spin moment": "in its own antiferromagnetic order"}, "caution": "Some of these results are doubtful; see the notes after them.", "values": {"magnetic order": "antiferromagnetic", "net spin moment": 0.0, "spin moment of Ti": 1.57}, "volume_above_measured_percent": 93.6, "vCPU_hours": 3.8, "longest_run": "Our DFT code, B3LYP relaxation (3 atoms, 144 k-points, spin-polarised, 23 steps): 3.5 min on 16 vCPUs (Intel Xeon)"}, {"method": "HSE06", "program": "our DFT code", "qualified_as": {"magnetic order": "undecided", "net spin moment": "in its own antiferromagnetic order"}, "values": {"magnetic order": "antiferromagnetic", "net spin moment": 0.0, "spin moment of Ti": 1.53}, "volume_above_measured_percent": 24.3, "vCPU_hours": 1.6, "longest_run": "Our DFT code, HSE06 relaxation (6 atoms, 72 k-points, spin-polarised, 9 steps): 63 s on 16 vCPUs (Intel Xeon)"}, {"method": "HSE06+D3", "program": "our DFT code", "qualified_as": {"magnetic order": "undecided", "net spin moment": "in its own antiferromagnetic order"}, "caution": "Some of these results are doubtful; see the notes after them.", "values": {"magnetic order": "antiferromagnetic", "net spin moment": 0.0, "spin moment of Ti": 1.49}, "volume_above_measured_percent": 0.1, "vCPU_hours": 1.9, "longest_run": "Our DFT code, HSE06+D3 single point (12 atoms, 36 k-points, spin-polarised): 87 s on 16 vCPUs (AMD EPYC)"}, {"method": "HSEsol", "program": "our DFT code", "qualified_as": {"magnetic order": "undecided", "net spin moment": "in its own antiferromagnetic order"}, "values": {"magnetic order": "antiferromagnetic", "net spin moment": 0.0, "spin moment of Ti": 1.47}, "volume_above_measured_percent": 10.7, "vCPU_hours": 7.1, "longest_run": "Our DFT code, HSEsol relaxation (3 atoms, 144 k-points, spin-polarised, 9 steps): 11 min on 16 vCPUs (Intel Xeon)"}, {"method": "PBE0", "program": "our DFT code", "qualified_as": {"magnetic order": "undecided", "net spin moment": "in its own antiferromagnetic order"}, "values": {"magnetic order": "antiferromagnetic", "net spin moment": 0.0, "spin moment of Ti": 1.53}, "volume_above_measured_percent": 23.9, "vCPU_hours": 1.7, "longest_run": "Our DFT code, PBE0 relaxation (6 atoms, 72 k-points, spin-polarised, 9 steps): 70 s on 16 vCPUs (AMD EPYC)"}, {"method": "r²SCAN0", "program": "our DFT code", "qualified_as": {"magnetic order": "undecided", "net spin moment": "in its own antiferromagnetic order"}, "values": {"magnetic order": "antiferromagnetic", "net spin moment": 0.0, "spin moment of Ti": 1.57}, "volume_above_measured_percent": 12.9, "vCPU_hours": 2.5, "longest_run": "Our DFT code, r²SCAN0 relaxation (6 atoms, 72 k-points, spin-polarised, 5 steps): 1.9 min on 16 vCPUs (AMD EPYC)"}, {"method": "r²SCANh", "program": "our DFT code", "qualified_as": {"magnetic order": "undecided", "net spin moment": "in its own antiferromagnetic order"}, "values": {"magnetic order": "antiferromagnetic", "net spin moment": 0.0, "spin moment of Ti": 1.51}, "volume_above_measured_percent": 10.5, "vCPU_hours": 1.3, "longest_run": "Our DFT code, r²SCANh single point (6 atoms, 72 k-points, spin-polarised): 51 s on 16 vCPUs (AMD EPYC)"}]}, "without_a_value": [{"methods": ["revTPSS in VASP"], "why": "It gave no result. The electrons settled in another state when the bands were calculated."}, {"methods": ["r²SCAN-L in VASP"], "why": "It gave no result. The electrons did not reach self-consistency."}, {"methods": ["OFR2 in VASP"], "why": "Our set-up doesn't run it."}], "notes_on_the_results": {"notes_on_several_methods": [{"methods": ["AM05", "BLYP", "vdW-DF2", "LAK", "r²SCAN in ABINIT 10.8.3", "r²SCAN+U+rVV10", "B3LYP", "HSE06+D3"], "note": "Its relaxation moved far from the starting structure, so its bonding may differ from the real crystal's."}, {"methods": ["BLYP", "revPBE", "r²SCAN in ABINIT 10.8.3", "B3LYP"], "note": "Its layers, chains or molecules are all but unbound in this functional, so its volume probably depends on where the relaxation stopped."}, {"methods": ["revPBE", "RPBE", "vdW-DF2", "LAK", "MS2", "r²SCAN in our DFT code", "r²SCAN in VASP 6.6.1", "r²SCAN+D3", "r²SCAN+D4", "r²SCAN+rVV10", "SCAN", "r²SCAN+U+rVV10"], "note": "This order drops a symmetry axis through the Ti ions, whose partly filled d level can then take a filling of its orbitals that parallel spins may have missed. So its difference from parallel spins may not be a coupling of the spins and isn't counted as one, and the order is in doubt."}]}}